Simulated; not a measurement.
{"formula": "BaCa2La", "space_group": "P4/mmm", "property": "magnetic ground state among collinear orders", "method": {"name": "r²SCAN", "program": "dft", "known_error": "On metals with no moment on V to Ni or in an f shell in our tests, it told rightly whether a magnet has a net moment or is an antiferromagnet in 4 of 7, gave moments to 7 of 18 that have no magnetic order, and made weak magnets' moments several times too large. Its competing phases and elements may have used any of our builds. Put on one zero, their energies agreed within 0.13 meV per atom in nine of ten, but about one magnetic run in fifty ended in another state."}, "notes": ["The moments are spins alone, and a site's is that within a sphere whose radius is about 0.4 of its atom's shortest bond."], "caution": "Some of these results are doubtful; see the notes after them.", "values": {"magnetic_order": "antiferromagnetic", "kind_of_order_is_decided_in_this_method": true, "net_moment_μB_per_formula_unit": 0.0, "site_moments_μB": {"Ba": [0.13, -0.13, 0.0], "La": [0.07, -0.07]}}, "structure": {"cell": {"a": 4.344, "c": 9.926}, "sites": [["Ba", "1a", 0, 0, 0], ["Ca", "2h", 0.5, 0.5, 0.2803], ["La", "1b", 0, 0, 0.5]], "relaxed_in": "r²SCAN", "starting_structure": "a calculated one from the Alexandria database"}, "ground_state": {"method": "r²SCAN", "program": "dft", "energy_above_hull_meV_per_atom": 65}, "notes_on_the_results": {"notes": ["By their coarse meshes of k-points, the list's energies can be several meV off.", "Spins are opposed in half of the Ba–Ba pairs at 4.34 Å and in all at 6.14 Å. Only some starts reach its moments, and DFT often gives such a metal moments that the real one lacks, so this one's may not be real.", "This is the lowest state found from eight collinear starts. The list's distances and energies, per magnetic atom, are from rougher runs with fewer k-points, on the structure relaxed from parallel spins. With the two compared states relaxed and with the full k-points, this state lies 55 meV per magnetic atom below the state without moments. The atoms that count as magnetic here are half of the Ba.", "In its magnetic order, a distortion strains the crystal by up to 1.0% and shifts atoms by up to 0.02 Å, which is averaged out in the structure that is given."]}}